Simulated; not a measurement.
{"formula": "Ge4Se3S", "space_group": "P-1", "property": "point defect", "of": {"defect": "Hf on Ge's site", "site": ["Ge", "2i", 0.2415, 0.6162, 0.6207]}, "method": {"name": "DD-RSH-CAM supercell at one k-point, with the atoms relaxed from where r²SCAN+rVV10 left them after a search in PBEsol, and corrected for its size, with r²SCAN+rVV10's changes of energy in a larger supercell of 144 atoms", "program": "VASP 6.6.1, with our DFT code for the band gap and the permittivities, and pydefect 0.10.1 for the correction", "known_error": "Only four levels of V to Ni in semiconductors were checked, which were 0.5 eV from measured ones on average and up to 1.2; those tests had no larger supercell, no relaxation in the hybrid and no 4d or 5d guest. This method failed a later check on impurities of many sorts, though it would have passed without the cases in Ge. It missed 6 of 24 measured levels, and we allowed at most a fifth. With each missed one put at a band edge, it was off by 19% of the gap on average, and a guess of mid-gap by 28%. That leaves out 82 more, which it hadn't settled or hadn't been run for. Of the 17 in hosts other than Ge it missed 3, and was off by 14%, against that guess's 25%."}, "notes": ["Each charge's spin was chosen at a k-point that splits degenerate levels, and in PBEsol unless another came close there, so a higher one may be the true one. Only the nearest neighbours are listed, so longer bonds may be left out. An element's sites are numbered in the order in which the structure lists them.", "Spin–orbit coupling is left out, though it is strong in the 5d shell of Hf, so any level or spin that involves that shell is less sure.", "The remaining notes are on the crystal's structure and ground state.", "The gap in r²SCAN+rVV10 is typically 20 to 30% too narrow, by our tests."], "caution": "Some of these results are doubtful; see the notes after them.", "values": {"host_band_gap_eV": 1.45, "stable_charges": [2, 1, 0], "further_charges_may_be_stable": true, "transition_levels": [{"charges": "+2/+1", "above_valence_band_eV": 0.78, "below_conduction_band_eV": 0.67}, {"charges": "+1/0", "above_valence_band_eV": null, "below_conduction_band_eV": null}], "capture_of_a_carrier": {"charge_before": 1, "captures": "hole", "zero_phonon_line_eV": 0.78, "relaxation_energy_eV": 0.16, "mean_phonon_energy_meV": 29, "huang_rhys_factor": null, "classical_barrier_to_nonradiative_capture_eV": 0.6, "emission_peak_if_radiative_eV": 0.62, "emission_width_at_300_K_eV": 0.22}}, "structure": {"cell": {"a": 5.877, "b": 5.877, "c": 11.481, "alpha": 101.78, "beta": 102.24, "gamma": 100.62}, "sites": [["Ge", "2i", 0.1279, 0.2457, 0.1247], ["Ge", "2i", 0.2415, 0.6162, 0.6207], ["Ge", "2i", 0.244, 0.8698, 0.3799], ["Ge", "2i", 0.3624, 0.255, 0.8678], ["Se", "2i", 0.2074, 0.6968, 0.1511], ["Se", "2i", 0.2975, 0.8065, 0.8499], ["Se", "2i", 0.3034, 0.2988, 0.3547], ["S", "2i", 0.1889, 0.2113, 0.6501]], "relaxed_in": "r²SCAN+rVV10", "starting_structure": "an ordered model of a disordered alloy, made by putting other elements into a structure from the Materials Project or the Crystallography Open Database and relaxing it with the learned potential PET-OMat"}, "ground_state": {"method": "r²SCAN+rVV10", "program": "our DFT code", "energy_above_hull_meV_per_atom": 31, "magnetic_order": "none"}, "notes_on_the_results": {"notes": ["Charges from +2 to 0 were calculated, in a supercell of 64 atoms whose images lie 11.8 Å apart. There, at one mean-value k-point, away from Γ, VASP relaxed 35 defect structures with PBEsol, and then, with r²SCAN+rVV10, the best at each charge that the defect held. A relaxation stops, often at its first step in the second functional, once it is predicted to gain under 4 meV more in the first or 8 meV in the second, and that gain is counted. One that runs out of steps may have up to 50 meV left. The size correction (after Kumagai and Oba) uses a static permittivity of 17 to 22 by axis. Each of three sites of Ge had its own search through the charges. The numbers here are for the site Ge2, on which the defect costs least in r²SCAN+rVV10, to within 0.05 eV, at a charge of 0. Of the four sites that Ge has, only three were calculated.", "VASP then relaxed the perfect cell and three of the defect's structures in DD-RSH-CAM, on the same lattice but without dispersion forces. The perfect cell's atoms moved by up to 0.03 Å, which gained 0.08 eV, and the defect's structures were given the same moves beforehand. The valence-band top is the perfect cell's highest level, moved by r²SCAN's step from its k-point to the true top. The gap of 1.45 eV is DD-RSH-CAM's by our DFT code on r²SCAN's structure, plus the 0.04 eV by which relaxing widened it at the cell's k-point. DD-RSH-CAM's share of exact exchange falls from 100% at short range to 8% at long range, which is the inverse of the crystal's electronic permittivity, and is half way between at 0.4 Å.", "A carrier is widely spread in the hybrid. In so small a cell its exchange with itself and the size correction then make its level too deep, so that isn't settled.", "With r²SCAN+rVV10, VASP also relaxed the states that are stable or nearly so in a larger supercell, of 144 atoms whose images lie 15.6 Å apart, and corrected them likewise. That changed their energies by −0.06 eV at +2, −0.02 eV at +1 and +0.05 eV at 0. DD-RSH-CAM wasn't run in that cell, and its energies at those charges are given the same changes.", "As the Fermi level rises through the gap, the defect's charge goes from +2 to +1, then 0. (+2/+1) lies 0.78 eV above the valence-band top and 0.67 eV below the conduction-band bottom. (+1/0) isn't settled, and came out 1.16 eV above the valence-band top and 0.29 eV below the conduction-band bottom. No negative state was found to be stable in the gap.", "Counting from the valence-band top, the study from r²SCAN+rVV10's energies, in HSE06's gap of 1.5 eV, has (+2/+1) at 0.73 eV; (+1/0) not settled. That puts (+2/+1) 0.73 eV below HSE06's conduction-band bottom.", "At a charge of +2, it has 2 S at 2.53 to 2.91 Å, 4 Se at 2.65 to 3.08 Å and 2 Ge at 3.06 Å, where Ge had 1 S at 2.43 Å and 2 Se at 2.55 Å, and lies 0.4 Å off the site. At a charge of +1, with one unpaired electron and 62% of the atoms' spin on one Hf, it has 1 S at 2.46 Å, 4 Se at 2.70 to 2.98 Å and 1 Ge at 2.89 Å, where Ge had 1 S at 2.43 Å and 2 Se at 2.55 Å, and lies 0.4 Å off the site. At a charge of 0, it has 1 S at 2.46 Å, 4 Se at 2.71 to 2.96 Å and 1 Ge at 2.76 Å, where Ge had 1 S at 2.43 Å and 2 Se at 2.55 Å, and lies 0.5 Å off the site.", "The defect's own relaxation in DD-RSH-CAM gained 0.02 eV at +2, 0.03 eV at +1 and 0.04 eV at 0. At a charge of 0 a carrier has a wide orbital, which in so small a cell gains up to 0.13 eV too much by exchange with itself, so it may be bound that much less.", "At a charge of +1 the defect can capture a hole from the valence-band top, which frees 0.78 eV. The atoms then move, by 7.3 amu^½ Å in mass-weighted distance, and give 0.16 eV to phonons, so the emission peaks at 0.62 eV. Of that relaxation, 0.07 eV is the correction for the cell's size, mostly for the ions' polarisation beyond it. The motion and its forces are only those within the cell. By the forces that set off that motion, the phonons' mean energy is 29 meV, and so the Huang–Rhys factor is 5.4. That makes the band 0.16 eV wide at half its height in the cold, and 0.22 eV at 300 K. The two states' parabolas cross 0.60 eV up, which is the classical barrier to capture without light. Any error in DD-RSH-CAM's gap passes into these energies. Stiff modes rule the phonons' mean energy, and far softer ones the atoms' motion, so that Huang–Rhys factor can't be trusted. This isn't the light of a transition within Hf's own d or f shells, which wasn't calculated. This hybrid's light wasn't checked against measurement.", "Where Hf has a partly filled d or f shell, its levels are less sure, since its starting structures and spins come from semilocal functionals, and a hybrid too can misplace such a shell. No run was made at a negative charge, since the search stops where PBEsol shows no level of the defect's own for more electrons, so such a state isn't ruled out.", "The levels on the other sites are only for information, and are from r²SCAN+rVV10's energies in the first supercell, counted from HSE06's valence-band top. On Ge3 it costs 0.27 eV more in mid-gap, and has (+2/+1) shallow, about 0.042 eV from the conduction-band bottom by a hydrogen-like model; (+1/0) shallow, about 0.011 eV from the conduction-band bottom by a hydrogen-like model. On Ge1 it costs 0.30 eV more in mid-gap, and has (+2/+1) at 0.78 eV; (+1/0) at 1.42 eV.", "The functionals r²SCAN+rVV10, HSE06 and DD-RSH-CAM agree that this defect can turn positive (a donor level), and that it is stable at a charge of +2, +1 and 0. A level counts here however deep it is, and needn't dope the crystal. Further charges may be stable in each. The one level that can be compared is (+2/+1): r²SCAN+rVV10, HSE06 and DD-RSH-CAM put it 50%, 55% and 54% of the way up their gaps, and differ by 5% of the gap. Levels that aren't settled in r²SCAN+rVV10, HSE06 or DD-RSH-CAM are left out of this comparison, and the functionals may differ more on those. These results aren't independent: each hybrid starts from r²SCAN+rVV10's structures and spins and tries no other charge, and r²SCAN+rVV10 takes HSE06's band edges."]}, "run_times": {"this_property": ["Our DFT code, r²SCAN DFPT permittivity and Born charges with their ground state (16 atoms, 84 k-points, 216-point k-mesh for the density and further k-points of its own for the field's response): 14 s on one H100 GPU.", "Our DFT code, RPA@r²SCAN dielectric matrix at one q-point with its ground state (16 atoms, 2 k-points, 1,537 empty bands, 150 eV screening cutoff): 32 s on 16 vCPUs (AMD EPYC).", "Our DFT code, DD-RSH-CAM single point (16 atoms, 60 k-points): 3.9 min on 32 vCPUs (AMD EPYC).", "Our DFT code, DD-RSH-CAM's screened stand-in single point with band energies (16 atoms, 60 k-points, bands at 9 k-points): 11 min on 32 vCPUs (Intel Xeon).", "Our DFT code, r²SCAN single point (16 atoms, 32 k-points): 13 s on 4 vCPUs (AMD EPYC).", "Our DFT code, r²SCAN single point (16 atoms, 140 k-points): 18 s on 16 vCPUs (AMD EPYC).", "Our DFT code, r²SCAN single point with band energies, 3 runs (16 atoms): from 8 s (60 k-points, bands at 4 k-points) to 20 s (32 k-points, bands at 133 k-points) on 16 vCPUs (AMD EPYC), summing to 41 s.", "Our DFT code, r²SCAN single point with band energies (16 atoms, 32 k-points, bands at 15 k-points): 17 s on 4 vCPUs (AMD EPYC).", "Our DFT code, HSE06 single point with band energies (16 atoms, 60 k-points, bands at 9 k-points): 6.8 min on 32 vCPUs (AMD EPYC).", "Our DFT code, r²SCAN DFPT Γ-point phonons, permittivity and Born charges with their ground state (16 atoms, 84 k-points, 216-point k-mesh for the density and further k-points of its own for the field's response): 7.6 min on 16 vCPUs (AMD EPYC).", "pydefect, finite-size charge corrections, 28 runs: 2 to 3 s each on 4 vCPUs (AMD EPYC), summing to 68 s.", "Its runs, timed or not, include those on the perfect crystal, and the semilocal search for the defect's structures."]}}